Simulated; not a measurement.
{"material": "PtTe₂ on GaP(110)", "family": "metallic compounds on III–V and II–VI semiconductors", "design": {"semiconductor": "GaP", "face": "(110)", "contact": "PtTe2"}, "name": "PtTe₂ on GaP(110)", "semiconductor": "GaP", "semiconductor_face": "(110)", "contact": "PtTe2", "contact_structure": "relaxed from COD 1537197", "contact_space_group": "P-3m1", "spin": "none, so any magnetic order is left out", "terminating_element": null, "segregated_element": null, "method": "Periodic cells of alternating semiconductor and contact, each with two interfaces and its own orientation of the contact, which takes the strain. The learned potential PET-MAD chose each cell's endings and arrangement. Our DFT code then relaxed all but the semiconductor's middle in r²SCAN (PAW, 480 eV). A barrier joins r²SCAN's Fermi level to the bulk's HSE06 band edges through the electrostatic potential in that middle, with spin–orbit coupling in the valence edge. It and the interface energy are means of the cell's two interfaces. The interface energy is against the bulk semiconductor and the strained contact, whose strain energy is the learned potential's, at the chemical potentials given, which are in the middle of any range that is left free, and against the pure element for any added atoms. That with no reservoir has each cell at the potentials that favour it least, of those that the two crystals allow. A relaxation has settled once its forces are under 0.12 eV/Å and the next step promises under 0.03 eV, or once they are under 0.35 eV/Å and two steps have gained under 0.03 eV.", "check_against_measurements": {"summary": "This method failed its comparison with measurements on such contacts. Against 47 published barriers of cleanly laid contacts on III–V crystals, nearly all pure metals and two on an antimony-covered face, it was 0.30 eV off (root mean square), and 0.19 eV too low on average. The difference between two contacts on one crystal was 0.22 eV off, which is worse than the 0.17 eV of predicting none, though the difference between two semiconductors under one metal did beat that. These compounds, the ordered alloys and interface energies are unchecked. So these values are this method's, and aren't known to be a real contact's.", "properties": {}}, "notes": ["with one cell, the barrier is that of the arrangement found, and another search could give a different one", "every interface is clean and at 0 K; the search lets the outer 3 to 4 Å of each crystal mix, which for a reactive metal can take up most or all of the contact, as that may be only 11 Å thick", "the search is short and can miss the lowest arrangement, and the barriers have no image lowering or band bending", "the k-mesh is shifted to leave out the zone's centre, so states at a band's very edge aren't sampled; a negative barrier means that the Fermi level lies in the band, and its size is rough", "VASP supplied the band edges' small steps from the k-mesh to the true extrema, and the spin–orbit shift"], "electron_barrier_eV": 1.28, "hole_barrier_eV": 0.95, "hse06_band_gap_eV": 2.23, "interface_energy_J_per_m2": 0.46, "interface_energy_with_no_reservoir_J_per_m2": 0.86, "values_are": "means over the cells", "cells_without_a_result": 0, "barrier_standard_error_eV": 0.69, "barrier_standard_error_is": "from the difference between a cell's two interfaces", "chemical_potentials_against_the_elements_eV": {"Ga": -0.53, "P": -0.53, "Pt": -0.64, "Te": -0.32}, "cells": [{"contact_face": "(10-10)", "contact_strains_percent": [-1.1, -4.8], "area_angstrom2": 42.0, "formula": "Ga28P24Pt8Te16", "electron_barrier_eV": 1.28, "hole_barrier_eV": 0.95, "interface_energy_J_per_m2": 0.46, "rough_electron_barriers_at_the_semiconductors_upper_and_lower_faces_from_the_field_in_its_middle_eV": [1.97, 0.59], "k_mesh": [4, 4, 1], "largest_force_eV_per_angstrom": 0.054, "relaxation_settled": true, "thickest_mixed_layer_angstrom": 0.0, "contact_atoms": 24, "contact_atoms_over_3.6_angstrom_from_the_semiconductors": 16, "structure_from_the_learned_potential": {"lattice_angstrom": [[3.854, 5.45, 0.0], [-3.854, 5.45, 0.0], [-0.023, 1.979, 40.057]], "species": ["Pt", "Pt", "Te", "Te", "Te", "Te", "Ga", "Ga", "P", "P", "Ga", "Ga", "Ga", "Ga", "P", "P", "Ga", "P", "Ga", "P", "Ga", "P", "Ga", "P", "Ga", "P", "Ga", "P", "Ga", "P", "Ga", "P", "Ga", "P", "Ga", "P", "Ga", "P", "Ga", "P", "Ga", "P", "Ga", "P", "P", "P", "Ga", "Ga", "Ga", "Ga", "P", "P", "P", "P", "Ga", "Ga", "Ga", "Ga", "Pt", "Pt", "Te", "Te", "Te", "Te", "Pt", "Pt", "Te", "Te", "Te", "Te", "Pt", "Pt", "Te", "Te", "Te", "Te"], "cartesian_positions_angstrom": [[0.003, 5.851, -15.34], [0.003, 0.401, -15.34], [-1.924, 7.236, -14.222], [1.93, 7.236, -14.222], [0.016, 9.712, -11.929], [0.016, 4.262, -11.929], [1.943, 7.942, -11.661], [-1.911, 7.942, -11.661], [1.938, 6.799, -9.616], [-1.915, 6.799, -9.616], [0.012, 10.899, -9.57], [0.012, 5.449, -9.57], [1.934, 8.182, -7.689], [-1.92, 8.182, -7.689], [0.007, 9.524, -7.691], [0.007, 4.074, -7.691], [0.004, 0.004, -5.76], [-1.923, 6.808, -5.788], [0.004, 5.454, -5.76], [1.931, 6.808, -5.788], [1.927, 2.725, -3.854], [0.0, 9.538, -3.854], [-1.927, 2.725, -3.854], [0.0, 4.088, -3.854], [0.0, 0.0, -1.927], [-1.927, 6.812, -1.927], [0.0, 5.45, -1.927], [1.927, 6.812, -1.927], [-1.927, 8.175, 0.0], [0.0, 9.538, 0.0], [-1.927, 2.725, 0.0], [0.0, 4.088, 0.0], [0.0, 0.0, 1.927], [-1.927, 6.812, 1.927], [0.0, 5.45, 1.927], [1.927, 6.812, 1.927], [1.927, 2.725, 3.854], [0.0, 9.538, 3.854], [-1.927, 2.725, 3.854], [0.0, 4.088, 3.854], [-0.003, 0.004, 5.778], [-1.93, 6.816, 5.784], [-0.003, 5.454, 5.778], [1.923, 6.816, 5.784], [-0.006, 4.084, 7.684], [-0.006, 9.534, 7.684], [1.921, 8.172, 7.735], [-1.933, 8.172, 7.735], [-0.008, 5.456, 9.604], [-0.008, 10.905, 9.604], [1.918, 6.823, 9.668], [-1.936, 6.823, 9.668], [-0.011, 4.065, 11.495], [-0.011, 9.515, 11.495], [-1.937, 8.126, 11.704], [1.916, 8.126, 11.704], [-0.011, 5.69, 13.192], [-0.011, 0.24, 13.192], [-1.938, 7.031, 13.947], [1.916, 7.031, 13.947], [-0.01, 3.198, 15.02], [-0.01, 8.648, 15.02], [-1.941, 5.934, 16.421], [1.912, 5.934, 16.421], [-0.016, 2.012, 17.505], [-0.016, 7.462, 17.505], [1.912, 3.473, 18.655], [-1.942, 3.473, 18.655], [-0.018, 6.206, 19.978], [-0.018, 0.756, 19.978], [1.908, 7.682, 21.116], [-1.946, 7.682, 21.116], [-0.018, 3.706, 22.208], [-0.018, 9.156, 22.208], [-1.947, 6.446, 23.58], [1.907, 6.446, 23.58]]}, "structure_relaxed_in_r2scan": {"lattice_angstrom": [[3.854, 5.45, 0.0], [-3.854, 5.45, 0.0], [-0.02, 1.967, 40.085]], "species": ["Pt", "Pt", "Te", "Te", "Te", "Te", "Ga", "Ga", "P", "P", "Ga", "Ga", "Ga", "Ga", "P", "P", "Ga", "P", "Ga", "P", "Ga", "P", "Ga", "P", "Ga", "P", "Ga", "P", "Ga", "P", "Ga", "P", "Ga", "P", "Ga", "P", "Ga", "P", "Ga", "P", "Ga", "P", "Ga", "P", "P", "P", "Ga", "Ga", "Ga", "Ga", "P", "P", "P", "P", "Ga", "Ga", "Ga", "Ga", "Pt", "Pt", "Te", "Te", "Te", "Te", "Pt", "Pt", "Te", "Te", "Te", "Te", "Pt", "Pt", "Te", "Te", "Te", "Te"], "cartesian_positions_angstrom": [[0.003, 5.923, -15.38], [0.003, 0.473, -15.38], [-1.924, 7.303, -14.254], [1.93, 7.303, -14.254], [0.006, 9.697, -11.92], [0.006, 4.247, -11.92], [1.933, 7.924, -11.684], [-1.921, 7.924, -11.684], [1.932, 6.785, -9.624], [-1.922, 6.785, -9.624], [0.005, 10.881, -9.574], [0.005, 5.431, -9.574], [1.931, 8.169, -7.706], [-1.923, 8.169, -7.706], [0.004, 9.519, -7.683], [0.004, 4.069, -7.683], [0.003, -0.005, -5.764], [-1.924, 6.81, -5.788], [0.003, 5.445, -5.764], [1.93, 6.81, -5.788], [1.927, 2.725, -3.854], [0.0, 9.538, -3.854], [-1.927, 2.725, -3.854], [0.0, 4.088, -3.854], [0.0, 0.0, -1.927], [-1.927, 6.812, -1.927], [0.0, 5.45, -1.927], [1.927, 6.812, -1.927], [-1.927, 8.175, 0.0], [0.0, 9.538, 0.0], [-1.927, 2.725, 0.0], [0.0, 4.088, 0.0], [0.0, 0.0, 1.927], [-1.927, 6.812, 1.927], [0.0, 5.45, 1.927], [1.927, 6.812, 1.927], [1.927, 2.725, 3.854], [0.0, 9.538, 3.854], [-1.927, 2.725, 3.854], [0.0, 4.088, 3.854], [-0.003, 0.002, 5.781], [-1.93, 6.818, 5.78], [-0.003, 5.452, 5.781], [1.924, 6.818, 5.78], [-0.006, 4.082, 7.684], [-0.006, 9.532, 7.684], [1.921, 8.168, 7.732], [-1.933, 8.168, 7.732], [-0.008, 5.452, 9.594], [-0.008, 10.902, 9.594], [1.919, 6.815, 9.656], [-1.935, 6.815, 9.656], [-0.011, 4.052, 11.489], [-0.011, 9.502, 11.489], [-1.938, 8.1, 11.696], [1.916, 8.1, 11.696], [-0.013, 5.67, 13.173], [-0.013, 0.22, 13.173], [-1.94, 7.018, 13.944], [1.914, 7.018, 13.944], [-0.013, 3.2, 15.01], [-0.013, 8.65, 15.01], [-1.942, 5.94, 16.46], [1.912, 5.94, 16.46], [-0.015, 2.006, 17.507], [-0.015, 7.456, 17.507], [1.911, 3.465, 18.641], [-1.942, 3.465, 18.641], [-0.017, 6.241, 20.037], [-0.017, 0.791, 20.037], [1.91, 7.729, 21.12], [-1.944, 7.729, 21.12], [-0.017, 3.768, 22.18], [-0.017, 9.218, 22.18], [-1.944, 6.516, 23.586], [1.91, 6.516, 23.586]]}}], "notes_on_the_results": {"notes": ["the search could add or remove atoms at the chemical potentials given, as if from a reservoir, and the interface energy includes what that gained; had the two crystals been their only source, with pure elements left over, the same cells would give 0.86 J/m², or less if those elements reacted in turn"]}, "run_times": ["structure search with the learned potential PET-MAD, 2 runs (76 to 125 atoms): 378 to 493 s each on 16 vCPUs (AMD EPYC).", "r²SCAN relaxation in our DFT code (76 atoms): 64 s on 16 vCPUs (AMD EPYC).", "r²SCAN single point in our DFT code (76 atoms): 136 s on 16 vCPUs (AMD EPYC)."]}